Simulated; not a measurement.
{"formula": "ScFe4B", "space_group": "P6/mmm", "property": "electric field gradients and quadrupole couplings", "method": {"name": "r²SCAN", "program": "dft", "known_error": "In our tests on 74 crystals, none a known magnet or with a U, 83 quadrupole couplings lay typically 10% from the measured ones, but small ones can be far off, and in four salts with nearly degenerate d orbitals Fe's Mössbauer splittings were mostly 1.6 to 3 times too large."}, "notes": ["The gradients are for atoms at rest. Vzz is the tensor's principal value of largest size. A coupling is the size of eQVzz/h, for the isotope's tabulated quadrupole moment Q (Stone, IAEA, INDC(NDS)-0833, 2021). A site's number counts its element's sites in the structure's order.", "The gradients are those of the magnetic state, whose order, uneven filling of the orbitals or slight distortion can give a site a gradient or an asymmetry that the structure's symmetry forbids. Where it makes a site's atoms differ, the largest is given. An NQR line leaves out the hyperfine field of that order, which would split it.", "The remaining notes are on the crystal's structure and ground state.", "r²SCAN puts the magnetic metals Cr, Fe and Co too low in energy beside many of their compounds, so one that has been made can seem unstable, most of all where that element is among its competing phases.", "r²SCAN can give a metal moments that are too large, or that the real one lacks, and can choose the wrong order."], "structure": {"cell": {"a": 4.95, "c": 6.983}, "sites": [["Sc", "1a", 0, 0, 0], ["Sc", "1b", 0, 0, 0.5], ["Fe", "2c", "1/3", "2/3", 0], ["Fe", "6i", 0.5, 0, 0.2854], ["B", "2d", "1/3", "2/3", 0.5]], "relaxed_in": "r²SCAN", "starting_structure": "a calculated one from the Alexandria database"}, "values": {"sites": {"Sc1": {"Vzz_1e21_V_per_m2": 2.88, "asymmetry": 0.0, "isotope": "45Sc", "quadrupole_coupling_size_MHz": 15.3, "highest_NQR_line_MHz": 3.29}, "Sc2": {"Vzz_1e21_V_per_m2": -0.09, "asymmetry": 0.0, "isotope": "45Sc", "quadrupole_coupling_size_MHz": 0.481, "highest_NQR_line_MHz": 0.103}, "Fe1": {"Vzz_1e21_V_per_m2": -7.75, "asymmetry": 0.0}, "Fe2": {"Vzz_1e21_V_per_m2": -7.59, "asymmetry": 0.46}, "B": {"Vzz_1e21_V_per_m2": -0.79, "asymmetry": 0.0, "Vzz_axis": "along c", "isotope": "11B", "quadrupole_coupling_size_MHz": 0.779, "highest_NQR_line_MHz": 0.389}}}, "ground_state": {"method": "r²SCAN", "program": "dft", "energy_above_hull_meV_per_atom": 87, "magnetic_order": "ferromagnetic"}, "notes_on_the_results": {"notes": ["By Löwdin's projections, B's p orbital along the axis of Vzz holds 1.05 electrons, and the two across it 0.94 each on average. These counts move charge from anions to cations, so they compare only between sites with like neighbours, and to about 0.03 electron. In our tests an imbalance of under 0.2 electron followed the gradient poorly.", "At Sc1, Sc2, Fe1 and Fe2, a coarser mesh of k-points may change the gradient by up to a quarter, or by 0.04 × 10²¹ V/m² where it is small."]}, "run_times": {"this_property": ["r²SCAN single point with electric field gradients, 2 runs (12 atoms, spin-polarised): 13 s (700 k-points) and 17 s (1,521 k-points) on 16 vCPUs (AMD EPYC).", "r²SCAN single point (12 atoms, 700 k-points, spin-polarised): 18 s on 16 vCPUs (AMD EPYC).", "Together these used 13 vCPU-minutes."]}}